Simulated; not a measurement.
{"formula": "Au2NbVS4", "space_group": "P-6m2", "property": "magnetic ordering temperature, exchange couplings and magnons", "method": {"name": "r²SCAN linear response, with a classical Monte Carlo", "program": "The DFT code and UppASD 6.0.2"}, "notes": ["The spins are turned slightly, with all the electrons free to relax, and the energy is mapped on E = −Σ J e·e over pairs of unit vectors, so a positive J favours parallel spins.", "The model leaves out anisotropy, which can hold a collinear order against a small gain.", "The Curie–Weiss temperature is much rougher than an ordering temperature, and can have the wrong sign where couplings compete.", "A coupling's neighbours are the number of such pairs that an atom of its first site has, on average.", "The values leave out spin–orbit coupling.", "The remaining notes are on the crystal's structure and ground state.", "r²SCAN can give a metal moments that are too large, or that the real one lacks, and can choose the wrong order."], "caution": "Some of these results are doubtful; see the notes after them.", "structure": {"cell": {"a": 3.319, "c": 15.202}, "sites": [["Au", "2g", 0, 0, 0.2549], ["Nb", "1c", "1/3", "2/3", 0], ["V", "1f", "2/3", "1/3", 0.5], ["S", "2g", 0, 0, 0.102], ["S", "2g", 0, 0, 0.4072]], "relaxed_in": "r²SCAN", "starting_structure": "a calculated one from the Open Quantum Materials Database"}, "values": {"neel_temperature_K": null, "mean_field_temperature_K": null, "curie_weiss_temperature_K": -1460, "model_keeps_the_order": false, "magnon_bandwidth_meV": null, "mean_spins_with_what_they_induce_μB": {"V": 0.89}, "chief_couplings": [{"pair": "V–V", "distance_Å": 3.32, "neighbours": 2, "spins": "parallel", "J_meV": -60.0}, {"pair": "V–V", "distance_Å": 3.32, "neighbours": 4, "spins": "opposed", "J_meV": -43.6}, {"pair": "V–V", "distance_Å": 5.75, "neighbours": 6, "spins": "67% opposed", "J_meV": -11.1}, {"pair": "V–V", "distance_Å": 6.64, "neighbours": 4, "spins": "parallel", "J_meV": -1.7}, {"pair": "V–V", "distance_Å": 6.64, "neighbours": 2, "spins": "parallel", "J_meV": 0.2}]}, "ground_state": {"method": "r²SCAN", "program": "dft", "energy_above_hull_meV_per_atom": 3, "magnetic_order": "antiferromagnetic"}, "notes_on_the_results": {"notes": ["The state that began with all its spins parallel has lost its moments, and lies 56 meV per spin above this order in r²SCAN, which is far less than parallel spins do in the model. So its spins don't follow the model, and none of these values can be relied on.", "In this calculation it is a metal.", "All of one atom's couplings add up to: V +79.3 meV. In such a sum each counts as positive where it favours this order. The model fades them out between 7 and 14 Å, and each sum is of the faded ones, though the chief couplings are given whole. Pairs that the crystal's symmetry relates have different couplings in this order, which no Heisenberg model on a rigid lattice would give. One cause may be that the order strains the cell, so that the pairs' lengths differ from those listed by up to 0.02 Å. The couplings are therefore averaged, and then add up to: V +117 meV. In the model, parallel spins lie 247 meV per spin above this order, with the structure held.", "In the model this order is stable against every small turn, so no spiral, canting or other order lies lower. That is for the averaged couplings. With those that were calculated, a small turn lowers this order's energy markedly, so a canted state or another order may lie lower.", "In a classical Monte Carlo (UppASD) it orders at 130 K, against 452 K in mean field. In one direction its order has next to no stiffness, since its layers or chains are hardly coupled or since couplings cancel, and a lone layer or chain of such spins never quite orders. So the Monte Carlo's figure is only an estimate: the temperature at which the order spreads across the finite sample that was simulated, or across one of its layers. Whether and where the real crystal orders would depend on its anisotropy and on quantum fluctuations, which are left out. In at least one direction its spins are joined only by pairs over 10.5 Å apart, whose couplings the model mostly or wholly fades out, so the metal's own may be stronger. Couplings that oppose this order cancel 53% of those that favour it. The Monte Carlo's figure is sensitive to errors in that share.", "Magnons, by UppASD's linear spin-wave theory without anisotropy: their band is 422 meV wide, and long waves travel at 190 km/s in the fastest direction. The long waves' speed in the slowest direction couldn't be settled. But that isn't given as a value, since its k-mesh doesn't give the distant couplings on which a metal's long waves depend. The higher magnons would be broadened by the electrons' spin flips. The model holds these small moments at a fixed size, so its magnons may be far off.", "Since the couplings that were calculated leave this order far from stable, neither its ordering temperatures nor its magnons count as values.", "The response is on a k-mesh of 120 points, with a smearing of 0.05 eV. The DFT code warned that this smearing is too wide for a gap on that mesh, so the couplings may be far from those at 0 K. The DFT code warned that this mesh is coarse for partly filled bands, so the couplings may be far off.", "The remaining notes are on the crystal's structure and ground state.", "In its magnetic order, a distortion strains the crystal by up to 0.3% and shifts atoms by up to 0.03 Å, which is averaged out in the structure that is given.", "The ground state's bands, in r²SCAN, touch or overlap only slightly, and that functional can close a real gap.", "The ground state leaves out spin–orbit coupling, which would change its few states at the Fermi level."]}, "run_times": {"this_property": ["r²SCAN single point (16 atoms, 48 k-points, spin-polarised, light settings): 16 s on 4 vCPUs (AMD EPYC).", "r²SCAN single point with exchange couplings (16 atoms, 120 k-points, spin-polarised): 8.7 min on 8 vCPUs (Intel Xeon).", "UppASD, classical Heisenberg Monte Carlo temperature scan with the model's ground state and spin waves (2 spins and 60 couplings per cell, supercells of some thousands of spins): 6.3 min on 2 vCPUs (Intel Xeon).", "Together these used 83 vCPU-minutes."]}}